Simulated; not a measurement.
{"formula": "VNi12Cu3", "space_group": "P4/mmm", "property": "plasma frequency and Fermi velocity", "method": {"name": "r²SCAN", "program": "The DFT code and BoltzTraP2 26.3.1", "known_error": "In our tests on 28 metals, its plasma frequencies missed the measured ones by 13% in the median and were mostly too high, most of all in the magnets Fe and FeSn, at 1.7 and 2.6 times the measured."}, "notes": ["BoltzTraP2 interpolated the bands from 784 irreducible k-points. The sums over the Fermi surface are at 300 K, without spin–orbit coupling. The plasma frequency is Drude's, unscreened. All electrons are taken to have one mean free path λ, which isn't calculated. Correlations that make electrons heavier are left out.", "These are the figures of the magnetic order that is given, and can change much with that order.", "The remaining notes are on the crystal's structure and ground state.", "r²SCAN can give a metal moments that are too large, or that the real one lacks, and can choose the wrong order."], "caution": "The crystal's structure or ground state is in some doubt; see the notes after the results.", "values": {"plasma_frequency_eV": 3.21, "rms_fermi_velocity_1e5_m_per_s": 2.25, "resistivity_times_mean_free_path_1e-16_ohm_m2": 13.2, "lowest_plasma_frequency_eV": 2.39, "highest_plasma_frequency_eV": 3.55, "resistivity_times_mean_free_path_along_best_axis_1e-16_ohm_m2": 11.5, "resistivity_times_mean_free_path_along_worst_axis_1e-16_ohm_m2": 18.7, "spin_polarisation_of_current_percent": 14}, "structure": {"cell": {"a": 3.503, "c": 13.991}, "sites": [["V", "1a", 0, 0, 0], ["Ni", "1c", 0.5, 0.5, 0], ["Ni", "1d", 0.5, 0.5, 0.5], ["Ni", "2h", 0.5, 0.5, 0.2501], ["Ni", "4i", 0, 0.5, 0.1238], ["Ni", "4i", 0, 0.5, 0.3751], ["Cu", "1b", 0, 0, 0.5], ["Cu", "2g", 0, 0, 0.251]], "relaxed_in": "r²SCAN", "starting_structure": "a calculated one from the Alexandria database"}, "ground_state": {"method": "r²SCAN", "program": "dft", "energy_above_hull_meV_per_atom": 37, "magnetic_order": "ferromagnetic", "kind_of_order_is_decided_in_this_method": false}, "notes_on_the_results": {"notes": ["The plasma frequency is 3.55 eV in the ab plane and 2.39 along c, with a root mean square of 3.21.", "The resistivity times λ is 11.5 × 10⁻¹⁶ Ω m² in the ab plane and 18.7 along c, with a harmonic mean of 13.2.", "The mean plasma frequency is 2.43 eV for the majority spin and 2.10 eV for the minority spin, which add in squares. In these sums the two spins have 0.26 and 0.58 states per eV and atom, with root-mean-square velocities of 3.08 and 1.77 × 10⁵ m/s. With one relaxation time, the current's spin polarisation is 14%, in favour of the majority spin.", "The remaining notes are on the crystal's structure and ground state.", "The magnetic order is undecided, since the lowest states are too close to rank with confidence."]}, "run_times": {"this_property": ["r²SCAN single point with band energies, 13 runs (16 atoms, 1,568 k-points, spin-polarised): from 56 s (bands at 160 k-points) to 4.1 min (bands at 262 k-points) on 16 vCPUs, summing to 23 min.", "BoltzTraP2, band interpolation and Boltzmann transport, 4 runs (16 atoms, 31 bands): from 7 s (63 irreducible k-points) to 15 s (784 irreducible k-points) on 4 vCPUs (Intel Xeon), summing to 41 s.", "Together these used 6.1 vCPU-hours."]}}